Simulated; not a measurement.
{"formula": "Mn2CoSn", "space_group": "Imm2", "property": "dilute substitutional solute", "of": {"solute": "Ca"}, "method": {"name": "r²SCAN supercell, relaxed in a fixed cell and corrected for its strain", "program": "dft", "known_error": "In pure non-magnetic metals, plain r²SCAN missed 22 measured heats of solution by 0.13 eV on average and up to 0.5, 32 changes of volume by 0.6 Å³ and up to 3.8, with transition metals' the worst, and 18 bindings with a vacancy by 0.07 eV and up to 0.2, and all three heats at saturation were 0.3 to 0.7 eV too high; no compound was checked; no magnet was checked in this functional."}, "notes": ["One atom of Ca took the place of one of Co or Mn or Sn in an antiferromagnetic supercell of 64 atoms that repeats every 10.8 Å, and the atoms were relaxed in the fixed cell. Each of four unlike sites was calculated.", "An element's sites are numbered in the order in which the structure lists them.", "The values leave out spin–orbit coupling.", "The remaining notes are on the crystal's structure and ground state.", "r²SCAN puts the magnetic metals Cr, Fe and Co too low in energy beside many of their compounds, so one that has been made can seem unstable, most of all where that element is among its competing phases. r²SCAN puts grey tin, the reference for Sn, about 0.1 eV per atom too far below white tin, the metal (against the real difference in Mehl et al., arXiv:2010.07168). So a metal's formation energy can be about 0.1 eV too high for each Sn atom, as our fit to measured intermetallics also finds, with a wide scatter. That changes its energy above the hull only where elemental Sn is a competing phase.", "r²SCAN can give a metal moments that are too large, or that the real one lacks, and can choose the wrong order.", "r²SCAN's large moments on Mn made several metals' volumes over 5% too large in our tests."], "caution": "The crystal's structure or ground state is in some doubt; see the notes after the results.", "structure": {"cell": {"a": 3.53, "b": 4.175, "c": 8.188}, "sites": [["Mn", "2a", 0, 0, 0], ["Mn", "2b", 0, 0.5, 0.2531], ["Co", "2a", 0, 0, 0.515], ["Sn", "2b", 0, 0.5, 0.7606]], "relaxed_in": "r²SCAN", "starting_structure": "a calculated one from the Materials Project"}, "values": {"replaces": "Co", "heat_of_solution_from_its_element_eV": 0.76, "chemical_potential_of_the_replaced_atom_for_that_heat_from_its_element_eV": -0.48, "heat_of_solution_at_saturation_eV": 2.41, "change_of_volume_Å3_per_solute_atom": 21.4}, "ground_state": {"method": "r²SCAN", "program": "dft", "energy_above_hull_meV_per_atom": 142, "magnetic_order": "antiferromagnetic"}, "notes_on_the_results": {"notes": ["Its heat of solution on Co is 0.76 eV, counted from fcc Ca (space group Fm-3m). By these energies the host lies above a mixture of other phases, and so can't grow in equilibrium. The conditions that those would set stand in for its growth, and of them the one that favours the solute most is taken, with a chemical potential, counted from the element at 0 K, of −0.48 eV for Co, in equilibrium with elemental Sn, solid Mn₂Co from our own calculations and solid Mn₃Sn₂ from the Materials Project. The heat would be 0.80 eV on Mn1, 0.91 eV on Mn2 and 1.25 eV on Sn, in the growth that favours each. So those differences needn't be site preferences. The Ca prefers the site of Co to that of Mn1 by 0.21 eV where the host is grown poorest in Co or Sn, and the site of Mn1 to that of Co by 0.31 eV where it is poorest in Mn. At saturation the heat on Co is 2.41 eV, with chemical potentials, counted from the elements at 0 K, of −1.64 eV for Ca and −0.48 eV for Co, in equilibrium with elemental Sn, solid Mn₂Co from our own calculations, solid CaSn₂ (structure by analogy) and solid Mn₃Sn₂ from the Materials Project. That heat depends on how stable solid Mn₂Co and solid CaSn₂ really are, for which only a predicted structure was used. The higher the heat at saturation, the less dissolves. The host lies 142 meV per atom above its competing phases of other formulas, and is taken as level with them for the chemical potentials, which is a convention: setting them by the host and some of those phases could move a heat by many times that much.", "With the Ca on Co, relaxing moves the nearest atoms: 8 Mn by 0.03 to 0.15 Å outwards; 4 Sn by 0.03 to 0.16 Å outwards. The Ca ends 0.05 Å off the site, and as nearest neighbours has 8 Mn at 2.81 to 2.99 Å and 4 Sn at 2.85 to 2.96 Å. By the cell's stress and the host's bulk modulus, each atom of Ca would swell the crystal by 21.4 Å³, or 142% of a mean atom's volume. For the fixed cell's strain, 0.10 eV has been taken off its energy there. For a large misfit, larger cells changed the heats by up to 0.2 eV in our three tests, and may change them by more. The Ca itself has next to no moment. The cell has a net moment of 1.65 μB.", "On Mn1 the Ca would change the volume by +16.0 Å³, and has 4 Mn at 2.84 to 2.97 Å, 4 Co at 2.87 Å and 4 Sn at 2.88 to 2.98 Å. On Mn2 it would change the volume by +15.9 Å³, and has 4 Co at 2.75 to 3.27 Å, 4 Mn at 2.86 to 2.91 Å and 5 Sn at 2.87 to 3.29 Å. On Sn it would change the volume by +8.9 Å³, and has 8 Mn at 2.79 to 2.88 Å and 4 Co at 2.79 to 3.11 Å.", "No site between the atoms was calculated. Each cell was relaxed again after the Ca had been pushed 0.3 Å off its place, so that no symmetry could hold it. That gained no more than 0.02 eV. A lower form may still have been missed. Zero-point motion and the entropy of vibrations are left out.", "The remaining notes are on the crystal's structure and ground state.", "The crystal's relaxation began in space group F-43m with 4 atoms in the primitive cell, and didn't keep that symmetry.", "Against the structure on which the magnetic orders were first compared, the lowest one's relaxation strains the crystal by up to 26.4% and shifts atoms by up to 0.05 Å."]}, "run_times": {"this_property": ["Choice of a supercell: 2 s on 16 vCPUs (AMD EPYC).", "r²SCAN single point (8 atoms, 1,152 k-points, spin-polarised): 22 s on 16 vCPUs (AMD EPYC).", "r²SCAN single point, 6 runs (spin-polarised): from 15 s (8 atoms, 1,152 k-points) to 5.0 min (64 atoms, 144 k-points) on 16 vCPUs (AMD EPYC), summing to 20 min.", "r²SCAN relaxation in a fixed cell, 12 runs (64 atoms, 16 k-points, spin-polarised): from 73 s (4 steps) to 3.3 min (5 steps) on 16 vCPUs (AMD EPYC), summing to 26 min.", "Together these used 12 vCPU-hours.", "Its runs, timed or not, include those on the perfect crystal, but not any shared ones behind its elements' energies and its competing phases."]}}